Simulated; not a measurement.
{"formula": "Ni6InAs", "space_group": "P4/mmm", "property": "band gap", "method": {"name": "HSE06, without phonons or spin–orbit coupling", "program": "dft", "known_error": "In our tests HSE06 closed several narrow gaps, of up to 0.3 eV, and an optical one of 0.75 eV. A zero can also be false where the real crystal has a lower symmetry."}, "notes": ["The run keeps the crystal's symmetry, so it could miss a gap that needs orbitals or charges to order."], "caution": "Some of these results are doubtful; see the notes after them.", "structure": {"cell": {"a": 3.625, "c": 7.216}, "sites": [["Ni", "1a", 0, 0, 0], ["Ni", "1b", 0, 0, 0.5], ["Ni", "4i", 0, 0.5, 0.2662], ["In", "1c", 0.5, 0.5, 0], ["As", "1d", 0.5, 0.5, 0.5]], "relaxed_in": "r²SCAN", "starting_structure": "a calculated one from the Alexandria database"}, "values": {"band_gap_eV": 0.0, "sizes_of_the_largest_moments_within_atomic_spheres_μB": {"Ni": 0.82}}, "ground_state": {"method": "r²SCAN", "program": "dft", "energy_above_hull_meV_per_atom": 46, "band_gap_eV": 0.0, "magnetic_order": "ferromagnetic", "kind_of_order_is_decided_in_this_method": false}, "notes_on_the_results": {"notes": ["It isn't counted as a half-metal in HSE06: the minority spin has a gap of 0.10 eV, but the Fermi level lies at or beyond its upper edge.", "HSE06's run for the gap ends with other moments than the ground state's: the net moment per formula unit goes from 0.31 to 3.98 μB and the moment on one Ni goes from 0.10 to 0.82 μB.", "The remaining notes are on the crystal's structure and ground state.", "The magnetic order is undecided, since the lowest states are too close to rank with confidence. DFT often gives a metal weak moments that the real one lacks, so this one's may not be real."]}, "run_times": {"this_property": ["HSE06 single point with band energies (8 atoms, 144 k-points, bands at 5 k-points, spin-polarised): 39 s on 16 vCPUs (AMD EPYC)."]}}